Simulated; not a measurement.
{"formula": "ZnPtF6", "space_group": "R-3", "property": "Seebeck coefficient against doping and temperature", "of": {"carriers": "electrons"}, "method": {"name": "Boltzmann equation at a constant relaxation time, on r²SCAN's bands with spin–orbit coupling", "program": "The DFT code and BoltzTraP2 26.3.1"}, "notes": ["BoltzTraP2 interpolated the bands from 157 k-points that symmetry leaves distinct, and misses further points near the edges by about 1 meV.", "Each mass is that of one parabolic band with as many electrons and the same conductivity or Seebeck coefficient.", "The values without an axis are for grains of all orientations side by side.", "While one sign of carrier conducts, the coefficient depends on how the relaxation time changes with energy, and not on its length. The second set of values has scattering in proportion to the density of states, which in doped crystals missed measurements by more, nearly always falling short, and sometimes had the wrong sign.", "Doping only moves the Fermi level in the static crystal's bands, which is crude at 10²¹ per cm³. Phonon drag and polarons are left out, and whether the crystal can be so doped or so heated isn't calculated.", "The remaining notes are on the crystal's structure and ground state.", "In our tests on compounds of Rh, Ir, Pd, Pt or Au with oxygen or a halogen, the gap in r²SCAN was typically 30 to 50% narrower than HSE06's, which may itself be too wide.", "With spin–orbit coupling a gap in r²SCAN is usually too narrow, so it needn't be nearer the real one than the gap without."], "caution": "Some of these results are doubtful; see the notes after them.", "values": {"net_doping_per_cm3": [1e+18, 1e+19, 1e+20, 1e+21], "seebeck_coefficient_microvolt_per_K": {"300 K": [-722, -524, -327, -143], "600 K": [-796, -598, -400, -205], "900 K": [-832, -634, -435, -238]}, "seebeck_coefficient_with_scattering_by_density_of_states_microvolt_per_K": {"300 K": [-672, -474, -279, -102], "600 K": [-752, -554, -356, -165], "900 K": [-796, -598, -400, -205]}, "seebeck_coefficient_by_axis_microvolt_per_K": {"a": {"300 K": [-724, -526, -329, -145], "600 K": [-798, -599, -401, -206], "900 K": [-831, -633, -434, -237]}, "c": {"300 K": [-719, -521, -324, -140], "600 K": [-794, -596, -398, -204], "900 K": [-833, -634, -436, -239]}}, "conductivity_over_relaxation_time_1e18_per_ohm_m_s": {"300 K": [0.01, 0.1, 1.0, 9.9], "600 K": [0.0088, 0.088, 0.87, 8.3], "900 K": [0.0072, 0.072, 0.72, 6.8]}, "conductivity_over_relaxation_time_by_axis_1e18_per_ohm_m_s": {"a": {"300 K": [0.0078, 0.078, 0.78, 7.6], "600 K": [0.0068, 0.068, 0.67, 6.4], "900 K": [0.0056, 0.056, 0.56, 5.3]}, "c": {"300 K": [0.015, 0.15, 1.5, 14], "600 K": [0.013, 0.13, 1.3, 12], "900 K": [0.01, 0.1, 1.0, 9.9]}}, "fermi_level_above_the_conduction_band_bottom_eV": {"300 K": [-0.15, -0.09, -0.03, 0.05], "600 K": [-0.36, -0.24, -0.12, 0.01], "900 K": [-0.6, -0.42, -0.24, -0.05]}, "conductivity_mass_in_electron_masses": {"300 K": [2.7, 2.7, 2.7, 2.9], "600 K": [3.2, 3.2, 3.2, 3.4], "900 K": [3.9, 3.9, 3.9, 4.1]}, "seebeck_mass_in_electron_masses": {"300 K": [5.9, 5.9, 5.8, 5.7], "600 K": [5.2, 5.2, 5.2, 5.0], "900 K": [4.6, 4.6, 4.6, 4.4]}, "highest_power_factor_over_relaxation_time_1e10_W_per_m_K2_s": {"300 K": 20, "600 K": 35, "900 K": 39}, "doping_at_that_power_factor_per_cm3": {"300 K": 9e+20, "600 K": 1e+21, "900 K": 1e+21}, "seebeck_coefficient_at_that_power_factor_microvolt_per_K": {"300 K": -151, "600 K": -205, "900 K": -238}, "gap_of_these_bands_eV": 2.6}, "structure": {"cell": {"a": 4.97, "c": 13.79}, "sites": [["Zn", "3a", 0, 0, 0], ["Pt", "3b", 0, 0, 0.5], ["F", "18f", 0.0084, 0.3555, 0.2489]], "relaxed_in": "r²SCAN", "starting_structure": "a measured one from the Crystallography Open Database"}, "ground_state": {"method": "r²SCAN", "program": "dft", "energy_above_hull_meV_per_atom": 0, "magnetic_order": "none"}, "notes_on_the_results": {"notes": ["The bands have a gap of 2.60 eV, against a gap of 2.71 eV without spin–orbit coupling.", "Within 0.3 eV of their bottom, the conduction bands have minima at the zone-boundary point k = (0, 0.5, 1) (3 valleys). Here k is in the reciprocal axes of the conventional cell. Valleys with a barrier of under 15 meV between them count as one.", "The highest power factor is sought among the dopings of 10¹⁷ to 10²¹ per cm³ that give the coefficient the carriers' own sign, and leave the Fermi level within 0.5 eV of the gap. At 600 and 900 K it is still rising at one of those limits."], "on_the_method": {"known_error": "In our only tests with gaps over 1 eV in r²SCAN, on three oxides and TiCoSb, whose gaps reach 2.2 eV, it fell short of all 14 measured coefficients, typically by a third."}}, "run_times": {"this_property": ["r²SCAN+SOC single point with band energies, 2 runs (8 atoms, 98 k-points): 9 s (bands at 74 k-points) and 12 s (bands at 115 k-points) on 16 vCPUs (AMD EPYC).", "BoltzTraP2, band interpolation and Boltzmann transport (8 atoms, 5 bands, 157 irreducible k-points): 5 s on 4 vCPUs (Intel Xeon).", "BoltzTraP2, band interpolation and search for valleys (8 atoms, 5 bands, 157 irreducible k-points): 2 s on 4 vCPUs (Intel Xeon).", "Together these used 6.1 vCPU-minutes."]}}